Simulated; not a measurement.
{"formula": "MgRhCu2", "space_group": "I-4m2", "property": "electric field gradients and quadrupole couplings", "method": {"name": "r²SCAN", "program": "dft", "known_error": "In our tests on 74 crystals, 83 quadrupole couplings of various elements lay typically 10% from the measured ones, and within 25% four times in five, though small ones can be far off."}, "notes": ["The gradients are for atoms at rest. Vzz is the tensor's principal value of largest size. A coupling is the size of eQVzz/h, for the isotope's tabulated quadrupole moment Q (Stone, IAEA, INDC(NDS)-0833, 2021). A site's number counts its element's sites in the structure's order."], "caution": "Some of these results are doubtful; see the notes after them.", "structure": {"cell": {"a": 3.843, "c": 7.198}, "sites": [["Mg", "2a", 0, 0, 0], ["Rh", "2c", 0, 0.5, 0.25], ["Cu", "2b", 0, 0, 0.5], ["Cu", "2d", 0, 0.5, 0.75]], "relaxed_in": "r²SCAN", "starting_structure": "a calculated one from the Alexandria database"}, "values": {"sites": {"Mg": {"Vzz_1e21_V_per_m2": -0.64, "asymmetry": 0.0, "isotope": "25Mg", "quadrupole_coupling_size_MHz": 3.09, "highest_NQR_line_MHz": 0.927}, "Rh": {"Vzz_1e21_V_per_m2": 3.91, "asymmetry": 0.0}, "Cu1": {"Vzz_1e21_V_per_m2": -2.42, "asymmetry": 0.0, "Vzz_axis": "along c", "isotope": "63Cu", "quadrupole_coupling_size_MHz": 12.9, "highest_NQR_line_MHz": 6.44}, "Cu2": {"Vzz_1e21_V_per_m2": 5.16, "asymmetry": 0.0, "Vzz_axis": "along c", "isotope": "63Cu", "quadrupole_coupling_size_MHz": 27.4, "highest_NQR_line_MHz": 13.7}}}, "ground_state": {"method": "r²SCAN", "program": "dft", "energy_above_hull_meV_per_atom": 84, "magnetic_order": "none"}, "notes_on_the_results": {"notes": ["By Löwdin's projections, Cu1's d orbitals hold 9.80 electrons, and dxy + dx²−y² − (dxz + dyz)/2 − dz² is +0.02, with z along the axis of Vzz; Cu2's d orbitals hold 9.81 electrons, and dxy + dx²−y² − (dxz + dyz)/2 − dz² is −0.01, with z along the axis of Vzz. These counts move charge from anions to cations, so they compare only between sites with like neighbours, and to about 0.03 electron. A positive imbalance makes Vzz more positive, but uneven p orbitals, which aren't counted, often outweigh it.", "At Mg and Rh, a coarser mesh of k-points may change the gradient by up to a quarter, or by 0.04 × 10²¹ V/m² where it is small."]}, "run_times": {"this_property": ["r²SCAN single point with electric field gradients (4 atoms, 21,296 k-points): 55 s on 16 vCPUs (Intel Xeon).", "r²SCAN single point with electric field gradients (4 atoms, 7,776 k-points): 34 s on 4 vCPUs (Intel Xeon).", "r²SCAN single point (4 atoms, 3,888 k-points): 25 s on 4 vCPUs (Intel Xeon).", "Together these used 19 vCPU-minutes."]}}